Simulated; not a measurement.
{"formula": "RbSr2PuO5", "space_group": "Immm", "property": "refractive index and optical absorption", "method": {"name": "r²SCAN by independent particles, moved to HSE06's gap, without excitons, local fields, phonons or spin–orbit coupling", "program": "dft", "known_error": "We have no test on magnets, and in our tests on 54 other crystals with direct gaps over 1.2 eV, it missed the refractive index measured below the gap by 3% on average."}, "notes": ["Spin–orbit coupling, which is left out, splits a partly filled f shell, and may change the gap and this spectrum markedly.", "The onsets share the error of HSE06's gap. We have no test on such magnets, and in our tests on four magnetic dioxides of actinides HSE06 missed the measured gap by 0.3 eV on average.", "The remaining notes are on the crystal's structure and ground state.", "A partly filled 5f shell has several states in r²SCAN, and a calculation can end in one that is up to 0.1 eV per atom above the lowest, with another gap and another ranking of the magnetic orders.", "r²SCAN puts the filled 5f levels of plutonium too high and the empty ones too low, so the real gap may be much wider than r²SCAN's, as it was by 1.5 to 2 eV in our tests of three dioxides.", "With spin–orbit coupling a gap in r²SCAN is usually too narrow, so it needn't be nearer the real one than the gap without.", "r²SCAN can choose the wrong magnetic order, or give one to a crystal that really has none."], "caution": "Some of these results are doubtful; see the notes after them.", "structure": {"cell": {"a": 4.321, "b": 6.339, "c": 11.705}, "sites": [["Rb", "2a", 0, 0, 0], ["Sr", "4j", 0.5, 0, 0.2775], ["Pu", "2c", 0.5, 0.5, 0], ["O", "2d", 0.5, 0, 0.5], ["O", "8l", 0, 0.2203, 0.3635]], "relaxed_in": "r²SCAN", "starting_structure": "a calculated one from the Alexandria database"}, "values": {"refractive_index_at_long_wavelengths": 1.87, "electronic_permittivity": 3.51, "refractive_index_at_589_nm": 1.91, "refractive_index_at_589_nm_by_polarisation": {"along a": 1.88, "along b": 1.89, "along c": 1.98}, "birefringence_at_long_wavelengths": 0.095, "birefringence_at_589_nm": 0.103, "abbe_number": 29, "onset_of_direct_absorption_at_1_per_μm_eV": 3.31, "onset_above_band_gap_eV": 0.46, "onset_of_direct_absorption_at_10_per_μm_eV": 5.26, "direct_absorption_at_589_nm_per_μm": 0, "efficiency_of_an_ideal_solar_cell_0.5_μm_thick_by_direct_absorption_percent": 1.4}, "ground_state": {"method": "r²SCAN", "program": "dft", "energy_above_hull_meV_per_atom": 17, "magnetic_order": "antiferromagnetic", "kind_of_order_is_decided_in_this_method": false}, "notes_on_the_results": {"notes": ["Every transition is moved up by 1.79 eV, which makes the least direct gap 2.95 eV, as in HSE06. The band gap in HSE06 is 2.86 eV, and without phonons nothing is absorbed between the two.", "The transition across r²SCAN's least direct gap is forbidden or nearly so: its Kane energy 2|p|²/m is under 0.01 eV. No transition at that point up to 3.0 eV higher has a mean Kane energy of 1 eV.", "Direct absorption that is under 1 per μm, but can still matter in a thick piece, begins at the least direct gap of 2.95 eV.", "Some polarisation reaches 1 per μm at 3.28 eV, but from 3.39 to 3.66 eV none does, and only at 4.31 eV do they all. By axis, it is first reached at 3.67 eV along a, 3.32 eV along b and 3.29 eV along c. In between, the strongest absorption falls back to 0.34 per μm, at 3.42 eV.", "Up to 10 eV, the mean ε₂, smoothed by 0.1 eV, has peaks of 0.34 at 3.8 eV, 3.8 at 6.5 eV, 3.9 at 7.0 eV and 4.5 at 7.5 eV.", "Sunlight (AM1.5G) offers 2.7 mA/cm² above the band gap of 2.86 eV, of which a film 500 nm thick on a mirror, with no reflection at its front, absorbs 0.6 by direct transitions. With only the radiative loss of a perfect absorber with that gap, a film's efficiency would be 1.4%. That is as uncertain as the absorption near the edge.", "The shift exceeds the gap that it corrects, so the strength of the absorption near the edge is uncertain. Where that absorption is strong, the index is uncertain too, even at long wavelengths. In a magnet one shift for all transitions is crude, and those within an ion's own shell, which colour many such crystals, are missing. Its magnetic order, with its orbitals, has less symmetry than the given structure, and so adds to any difference between polarisations. Domains, or warmth, would average that part out. With Pu, spin–orbit coupling could lower the edge by anything from almost nothing to about 1.2 eV, and no value from this spectrum is corrected for that. If p, d or f levels of Pu form a band edge, spin–orbit coupling mixes them, which can brighten a weak or forbidden transition, though not one that parity forbids, and can shrink the spread between polarisations. r²SCAN misplaces the f levels of Pu, so the transitions from or to them are unreliable.", "The order of its spins splits polarisations that the given structure makes alike, so the spread of the onsets is unsure, and the birefringence may owe something to that order.", "A weaker band lies below the main absorption, and the onset at 1 per μm may be either's.", "The remaining notes are on the crystal's structure and ground state.", "The ground state's moments on plutonium are the spins alone, without the orbital moments that spin–orbit coupling brings. The real moments on plutonium, and their order, may be quite different, or they may vanish.", "The magnetic order is undecided, since the lowest states are too close to rank with confidence.", "In its magnetic order, a distortion strains the crystal by up to 0.6% and shifts atoms by up to 0.05 Å, which is averaged out in the structure that is given."]}, "run_times": {"this_property": ["HSE06 single point with band energies, 2 runs (18 atoms, 25 k-points, bands at 6 k-points, spin-polarised): 4.1 to 7.6 min each on 16 vCPUs.", "PBEsol+U single point, 2 runs (18 atoms, 15 k-points, spin-polarised): 11 to 15 s each on 4 vCPUs (Intel Xeon).", "PBEsol+U search for the lowest filling of the orbitals (18 atoms, 15 k-points, spin-polarised, light settings): 56 s on 4 vCPUs (Intel Xeon).", "r²SCAN single point with independent-particle optics, 2 runs (18 atoms, 135 k-points, spin-polarised): 52 s (1 k-point for the optics, 69 empty bands) and 15 min (108 empty bands, k·p interpolation between the k-points) on 16 vCPUs (Intel Xeon).", "Together these used 7.4 vCPU-hours."]}}